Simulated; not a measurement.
{"formula": "PbAl2O4", "space_group": "Ama2", "property": "spin–orbit splittings at the band edges", "method": {"name": "r²SCAN with spin–orbit coupling", "program": "dft", "known_error": "In our tests on 11 semiconductors with no atom heavier than tellurium, r²SCAN's split-off energies were typically 5% under the measured ones (in Carrier and Wei, arXiv:cond-mat/0403409), while its gaps are usually too narrow, and its spin splittings have had only one test against measurement (Sakano et al., arXiv:1205.3005)."}, "notes": ["The bands, and so the gap, were made self-consistent with spin–orbit coupling, with no atom moved.", "Coordinates of k are in the reciprocal axes of the conventional cell.", "The remaining notes are on the crystal's structure and ground state.", "The gap in r²SCAN is typically 20 to 30% too narrow, by our tests.", "With spin–orbit coupling a gap in r²SCAN is usually too narrow, so it needn't be nearer the real one than the gap without."], "structure": {"cell": {"a": 8.467, "b": 9.252, "c": 5.084}, "sites": [["Pb", "4b", 0.25, 0.0299, 0], ["Al", "8c", 0.0542, 0.1718, 0.4687], ["O", "4a", 0, 0, 0.3588], ["O", "4b", 0.25, 0.1856, 0.3501], ["O", "8c", 0.0555, 0.1911, 0.8126]], "relaxed_in": "r²SCAN", "starting_structure": "a measured one from the Crystallography Open Database"}, "values": {"r²SCAN_gap_without_the_coupling_eV": 4.48, "r²SCAN_gap_with_the_coupling_eV": 4.23, "valence_top_at": "zone-boundary point k = (0, 0.5, 0.5)", "conduction_bottom_at": "near k = (0, 0.46, 0.49)", "valence_spin_splitting_meV": 0, "valence_spin_splitting_coefficient_α_eV_Å": "under 0.05", "conduction_spin_splitting_meV": 9, "conduction_spin_splitting_coefficient_α_eV_Å": 0.2}, "ground_state": {"method": "r²SCAN", "program": "dft", "energy_above_hull_meV_per_atom": 6, "magnetic_order": "none"}, "notes_on_the_results": {"notes": ["Without the coupling, neither edge is a threefold level that lies clear of the other bands, so no split-off energy is given.", "Spins at the valence edge: the band's two branches lie within 1 meV of each other. Near the zone-boundary point k = (0, 0.5, 0.5) they have no splitting that is linear in k, or one with a coefficient under 0.05 eV Å. The fit gives about 0.040, which is too small to be resolved here.", "Spins at the conduction edge: the band's two branches lie 8.6 meV apart. The edge lies 0.033 Å⁻¹ from the zone-boundary point k = (0, 0.5, 0.5), where time reversal makes them meet, and 2.2 meV lower than the band there. Near that point they part by 2αk, with a linear coefficient α of 0.20 eV Å roughly along [0 0 1], 0.17 along [1 0 0], and next to nothing at right angles to both. The edge's offset is partly in a direction with less splitting, and parts the levels only as 0.022 Å⁻¹ would at the largest α. The spins mix Rashba's pattern with Dresselhaus's. Their component along any one axis makes up at most 59% of their squared length, with each direction of k weighted by its splitting squared. Rashba's pattern makes up 57% of the spins' squared length, with the same weights."]}, "run_times": {"this_property": ["r²SCAN+SOC single point with band energies (14 atoms, 48 k-points, with a search for the band edges over many further k-points): 29 s on 16 vCPUs (AMD EPYC)."]}}